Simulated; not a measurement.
{"formula": "LiYbBO3", "space_group": "P2_1/c", "property": "relaxed structure and formation energy", "method": {"name": "r²SCAN", "program": "our DFT code", "known_error": "On oxides and halides in our tests, it missed measured formation enthalpies by 0.07 eV per atom and volumes by 1% on average. Its competing phases and elements may have used any of our builds. Put on one zero, their energies agreed within 0.13 meV per atom in nine of ten, but about one magnetic run in fifty ended in another state."}, "notes": ["A learned potential took the relaxation's first steps, and DFT finished it. No distortion of lower symmetry was looked for, except any that an order of spins or orbitals brings, so the crystal may be unstable against one.", "The hull is built from a list of measured and predicted phases of these elements, in the same method. Most of those were relaxed by a learned potential and then loosely by DFT, which in a few left the potential's cell as it was.", "A label such as O1 counts that element's sites, in the structure's order.", "The formation energy is relative to bcc Li, fcc Yb, α-rhombohedral B and O₂ molecules.", "r²SCAN binds trivalent Yb too weakly, by about 0.6 eV for each Yb atom beyond its usual error, and divalent YbCl₂ by 0.4, in our tests against measurement.", "With spin–orbit coupling a gap in r²SCAN is usually too narrow, so it needn't be nearer the real one than the gap without."], "caution": "Some of these results are doubtful; see the notes after them.", "structure": {"cell": {"a": 6.404, "b": 6.371, "c": 7.682, "beta": 125.02}, "sites": [["Li", "4e", 0.095, 0.099, 0.1924], ["Yb", "4e", 0.3359, 0.6156, 0.1265], ["B", "4e", 0.2498, 0.1208, 0.9278], ["O", "4e", 0.0742, 0.0876, 0.7115], ["O", "4e", 0.2622, 0.5188, 0.5709], ["O", "4e", 0.4041, 0.2046, 0.4994]], "relaxed_in": "r²SCAN", "before_relaxation": {"source": "a guess, made by putting other elements into another crystal's structure, and relaxing or resizing it with learned potentials", "space_group": "P2_1/c", "cell": {"a": 6.387, "b": 6.375, "c": 7.714, "beta": 125.37}, "sites": [["Li", "4e", 0.0972, 0.0942, 0.1935], ["Yb", "4e", 0.3348, 0.6173, 0.1247], ["B", "4e", 0.2512, 0.1235, 0.9267], ["O", "4e", 0.0722, 0.0917, 0.7096], ["O", "4e", 0.2642, 0.5172, 0.5691], ["O", "4e", 0.405, 0.2008, 0.4984]]}}, "values": {"formation_energy_eV_per_atom": -2.801, "energy_above_hull_meV_per_atom": 37, "cohesive_energy_eV_per_atom": 5.85, "band_gap_eV": 0.26, "gap_is_direct": true, "least_direct_gap_eV": 0.26, "density_g_per_cm3": 6.18, "volume_Å3_per_atom": 10.69, "magnetic_order": "none", "formation_energy_with_spin_orbit_eV_per_atom": -2.785, "band_gap_with_spin_orbit_eV": 0.0, "states_at_fermi_level_with_spin_orbit_per_eV_per_atom": null, "dimensions_of_bonding": 3, "is_polar": false, "nearest_neighbours_Å": {"B–O": 1.38, "Li–O": 1.93, "Yb–O": 2.37}, "neighbours": {"Li": "5 O at 1.93 to 2.14 Å [distorted LiO₅ trigonal bipyramid]", "Yb": "7 O at 2.37 to 2.62 Å", "B": "3 O (2 at 1.38 and 1 at 1.39 Å)", "O1": "1 B at 1.39 Å, 2 Li at 2.01 Å and 2 Yb at 2.42 and 2.48 Å", "O2": "1 B at 1.38 Å, 2 Li at 1.93 and 2.07 Å and 2 Yb at 2.37 and 2.43 Å", "O3": "1 B at 1.38 Å, 1 Li at 2.14 Å and 3 Yb (1 at 2.41, 1 at 2.42 and 1 at 2.62 Å)"}, "shortest_distances_of_other_pairs_Å": {"Li–B": 2.31, "Li–Li": 2.77, "Yb–B": 2.89, "Li–Yb": 3.03, "Yb–Yb": 3.69}, "lowest_mixture_of_other_formulas": [{"formula": "Yb5O(BO3)3", "space_group": "Cm", "share_of_atoms": 0.594, "formation_energy_eV_per_atom": -3.158, "structure_is_by_analogy": true}, {"formula": "Li3BO3", "space_group": "P2_1/c", "share_of_atoms": 0.381, "formation_energy_eV_per_atom": -2.42, "structure_is_from": "the Materials Project"}, {"formula": "LiBO2", "space_group": "I-42d", "share_of_atoms": 0.013, "formation_energy_eV_per_atom": -2.562, "structure_is_from": "the Materials Project"}, {"formula": "YbB6", "space_group": "Pm-3m", "share_of_atoms": 0.012, "formation_energy_eV_per_atom": -0.491, "structure_is_from": "the Materials Project"}], "energy_above_that_mixture_meV_per_atom": 37}, "notes_on_the_results": {"notes": ["The values with spin–orbit coupling rest on a further run, with no atom moved. All the others leave it out. In our tests on six compounds, our DFT code and VASP differed by 0.01 eV per atom on average in the coupling's effect on the formation energy. The states vary steeply with energy near the Fermi level, so their average can be far from the density at that level itself.", "With a gap as narrow as this crystal's, r²SCAN can put the wrong valley lowest, as it does in Ge.", "Through its 5 O, Li shares edges with 1 Li, 3 Yb and 2 B, and corners with 2 Li (Li–O–Li 133°), 5 Yb and 1 B. Through its 7 O, Yb shares edges with 3 Li, 4 Yb and 1 B, and corners with 5 Li, 2 Yb and 5 B. Through its 3 O, B shares edges with 2 Li and 1 Yb, and corners with 1 Li and 5 Yb.", "Another structure of this formula, one built by analogy with a form of LiCaBO₃, in space group Ibca, lies 1 meV per atom above the crystal, which counts as a tie, and its volume is about 3% smaller.", "The relaxed crystal is itself among the listed phases, one built by analogy with a form of LiSrBO₃.", "No moments survive from a start with parallel spins.", "The band gap is direct, at Γ. r²SCAN puts ytterbium's filled 4f states too high, so the real gap may be much wider than r²SCAN's.", "With spin–orbit coupling any gap is at most 0.02 eV."]}, "run_times": {"relaxation_and_ground_state": ["The learned potential PET-MAD, first guess at the structure, which DFT may not use (24 atoms): 12 s on 4 vCPUs (AMD EPYC).", "Our DFT code, r²SCAN single point, 3 runs (24 atoms): from 16 s (48 k-points, light settings) to 29 s (36 k-points, spin-polarised) on 4 vCPUs (Intel Xeon), summing to 62 s.", "Our DFT code, r²SCAN single point, 3 runs (24 atoms): from 9 s (192 k-points) to 11 s (48 k-points, spin-polarised, light settings) on 16 vCPUs, summing to 31 s.", "Our DFT code, r²SCAN relaxation (24 atoms, 72 k-points, 6 steps): 18 s on 16 vCPUs (Intel Xeon).", "Our DFT code, r²SCAN single point with band energies, 2 runs (24 atoms, 96 k-points): 13 s (bands at 22 k-points) and 20 s (bands at 181 k-points) on 16 vCPUs (Intel Xeon).", "Our DFT code, r²SCAN+SOC single point with band energies (24 atoms, 48 k-points, bands at 15 k-points): 45 s on 16 vCPUs (Intel Xeon).", "Our DFT code, r²SCAN+SOC single point with density of states (24 atoms, 80 k-points, 640-point k-mesh for the density of states): 10 min on 16 vCPUs (Intel Xeon).", "Together these used 3.4 vCPU-hours."]}}